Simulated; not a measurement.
{"formula": "FeCo14Ni", "space_group": "Amm2", "property": "magnetic ground state among collinear orders", "method": {"name": "r²SCAN", "program": "dft", "known_error": "On metals of V to Ni other than oxides and halides in our tests, it told rightly whether a magnet has a net moment or is an antiferromagnet in 82 of 96, made strong magnets' net moments 14% too large on average, and gave moments to 13 of 22 that have no magnetic order. Its competing phases and elements may have used any of our builds. Put on one zero, their energies agreed within 0.13 meV per atom in nine of ten, but about one magnetic run in fifty ended in another state."}, "notes": ["The moments are spins alone, and a site's is that within a sphere whose radius is about 0.4 of its atom's shortest bond.", "A label such as Co1 counts that element's sites, in the structure's order.", "Moments that are too large can reverse the polarisation's sign, as they do in iron.", "r²SCAN puts the magnetic metals Cr, Fe and Co too low in energy beside many of their compounds, so one that has been made can seem unstable, most of all where that element is among its competing phases.", "In our tests r²SCAN made most magnetic metals' net moments too large, a few by over half. A weak moment can be several times too large, and even a large one may not be real."], "caution": "Some of these results are doubtful; see the notes after them.", "values": {"magnetic_order": "ferromagnetic", "kind_of_order_is_decided_in_this_method": true, "net_moment_μB_per_formula_unit": 28.63, "magnetisation_T": 1.94, "site_moments_μB": {"Fe": 2.98, "Co1": 1.93, "Co2": 1.9, "Co3": 1.94, "Co4": 1.91, "Co5": 1.91, "Co6": 1.94, "Co7": 1.91, "Ni": 0.78}, "spin_polarisation_at_fermi_level_percent": -54, "list_of_orders": [{"order": "parallel spins", "energy_meV_per_magnetic_atom": 0}, {"order": "Co opposed to Fe (spins opposed in none of the Co7–Co7 pairs at 2.43 Å, none of the Co2–Co4 pairs at 2.43 Å, none of the Co3–Co5 pairs at 2.44 Å, none of the Co3–Co7 pairs at 2.47 Å and all of the Co5–Fe pairs at 2.48 Å) (2.1 μB on Fe)", "energy_meV_per_magnetic_atom": 105}, {"order": "Co opposed to Fe (spins opposed in none of the Co7–Co7 pairs at 2.43 Å, none of the Co2–Co4 pairs at 2.43 Å, none of the Co3–Co5 pairs at 2.44 Å, none of the Co3–Co7 pairs at 2.47 Å and all of the Co5–Fe pairs at 2.48 Å)", "energy_meV_per_magnetic_atom": 107}, {"order": "spins opposed in all of the Co7–Co7 pairs at 2.43 Å, none of the Co2–Co4 pairs at 2.43 Å, half of the Co3–Co5 pairs at 2.44 Å, half of the Co3–Co7 pairs at 2.47 Å and half of the Co5–Fe pairs at 2.48 Å", "energy_meV_per_magnetic_atom": 283}]}, "structure": {"cell": {"a": 8.103, "b": 4.955, "c": 8.589}, "sites": [["Fe", "2a", 0, 0, 0], ["Co", "2b", 0.5, 0, 0.1672], ["Co", "2b", 0.5, 0, 0.6679], ["Co", "4c", 0.2434, 0, 0.3345], ["Co", "4c", 0.2568, 0, 0.8336], ["Co", "4d", 0, 0.2498, 0.2498], ["Co", "4e", 0.5, 0.2495, 0.9173], ["Co", "8f", 0.2521, 0.2452, 0.585], ["Ni", "2a", 0, 0, 0.5013]], "relaxed_in": "r²SCAN", "starting_structure": "a calculated one from the Alexandria database"}, "ground_state": {"method": "r²SCAN", "program": "dft", "energy_above_hull_meV_per_atom": 39}, "notes_on_the_results": {"notes": ["By their coarse meshes of k-points, the list's energies can be several meV off.", "The polarisation is averaged over about 0.1 eV, and is negative since it favours the minority spin.", "This is the lowest state found from 50 collinear starts. The list's distances and energies, per Fe or Co or Ni atom, are from rougher runs with fewer k-points, on the structure relaxed from parallel spins. With the two compared states relaxed and with the full k-points, the best other state lies 102 meV per Fe or Co or Ni atom higher. The list leaves out further states, from +120 up."]}}